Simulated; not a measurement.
{"formula": "LiSrGdTe3", "space_group": "Cmcm", "property": "band gap", "method": {"name": "HSE06, without phonons or spin–orbit coupling, but for the values that name the coupling", "program": "dft", "known_error": "In our tests on 150 semiconductors to which it gave 1 to 4 eV, HSE06 missed the measured gap by 0.3 eV on average, and was up to about 1 eV too narrow in ionic ones."}, "notes": ["Whether the gap is direct is judged in the zone of the magnetic cell, which is twice as large as the crystal's primitive cell and folds its bands.", "That is with the moments along c, and is only an estimate, since a magnet's band edges may be other states in the two methods.", "The remaining notes are on the crystal's structure and ground state.", "r²SCAN+rVV10 can choose the wrong magnetic order, or give one to a crystal that really has none."], "caution": "The crystal's structure or ground state is in some doubt; see the notes after the results.", "values": {"band_gap_eV": 1.57, "gap_type": "indirect", "least_direct_gap_eV": 1.78, "band_gap_with_spin_orbit_eV": 1.35}, "structure": {"cell": {"a": 4.448, "b": 14.516, "c": 11.465}, "sites": [["Li", "4c", 0, 0.4765, 0.25], ["Sr", "4c", 0, 0.7542, 0.25], ["Gd", "4a", 0, 0, 0], ["Te", "4c", 0, 0.0838, 0.25], ["Te", "8f", 0, 0.3595, 0.0644]], "relaxed_in": "r²SCAN+rVV10", "starting_structure": "a calculated one from the Open Quantum Materials Database"}, "ground_state": {"method": "r²SCAN+rVV10", "program": "dft", "energy_above_hull_meV_per_atom": 23, "band_gap_eV": 1.3, "band_gap_with_spin_orbit_eV": 1.08, "magnetic_order": "antiferromagnetic"}, "notes_on_the_results": {"notes": ["The gap with spin–orbit coupling is HSE06's, less the 0.22 eV that the coupling takes from the gap in r²SCAN+rVV10 on this structure.", "The remaining notes are on the crystal's structure and ground state.", "The ground state's band edges weren't searched for again with spin–orbit coupling, so its gap with that may be too wide."]}, "run_times": {"this_property": ["HSE06 single point with band energies (24 atoms, 12 k-points, bands at 6 k-points, spin-polarised): 1.7 min on 32 vCPUs (Intel Xeon).", "PBEsol+U single point (24 atoms, 4 k-points, spin-polarised): 26 s on 4 vCPUs (Intel Xeon).", "HSE06 single point (24 atoms, 12 k-points, spin-polarised): 71 s on 32 vCPUs (Intel Xeon).", "Together these used 95 vCPU-minutes."]}}